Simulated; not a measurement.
{"formula": "K2Ca(CO3)2", "space_group": "R-3m", "property": "the elastic constants, and the bulk, shear and Young's moduli", "method": {"name": "small strains, starting from the crystal as relaxed in rev-vdW-DF2", "program": "VASP 6.6.1", "run_in": "rev-vdW-DF2", "as_run": ["VASP strained the relaxed crystal, in rev-vdW-DF2."], "by_quantity": ["bulk modulus: rev-vdW-DF2, Hill's mean"], "in_general": "The cell is strained slightly along each independent direction, its atoms are relaxed, and the elastic constants are read from the stresses, in the ground state's own method and magnetic order. The moduli are Hill's means for a dense polycrystal at 0 K. They say how a perfect crystal gives at first, and nothing of when it yields or breaks. Our DFT code, VASP or ABINIT gives the forces and stresses, and our own scripts fit the constants to them. Outside our DFT code they also relax the atoms, and they correct VASP's stress for its cutoff."}, "notes": ["VASP strained the relaxed crystal, in rev-vdW-DF2."], "caution": "Some of these results are doubtful; see the notes after them.", "values": {"bulk_modulus_in_GPa": 52, "shear_modulus_in_GPa": 23, "Young's_modulus_in_GPa": 60}, "structure": {"cell": {"a": 5.398, "c": 17.889}, "sites": [["K", "6c", 0, 0, 0.2097], ["Ca", "3a", 0, 0, 0], ["C", "6c", 0, 0, 0.4125], ["O", "18h", 0.1387, 0.8613, 0.587]], "relaxed_in": "rev-vdW-DF2", "starting_structure": "a measured one from the Crystallography Open Database"}, "notes_on_the_results": {"notes": ["Elastic constants in GPa (atoms relaxed under strains of about 1%, x along a and y in the plane of a and b): C₁₁ = 127, C₁₂ = 41.1, C₁₃ = 31.4, C₃₃ = 53.2, C₄₄ = 12.6, C₁₄ = −4.6.", "A polycrystal, by Hill's mean: bulk modulus 52.0 GPa, shear modulus 23.0 GPa, Young's modulus 60.2 GPa, Poisson's ratio 0.31. The crystal is so anisotropic that the mean is only a rough guide, since Reuss's and Voigt's bounds put the shear modulus between 19.0 and 27.1 GPa."]}, "run_times": {"this_calculation": ["The learned potential PET-OMat, finite-difference Hessian to precondition DFT's relaxation, 5 runs (11 atoms): 12 to 13 s each on 4 vCPUs (AMD EPYC), summing to 64 s.", "VASP, rev-vdW-DF2 relaxation in a fixed cell for the elastic constants, 5 runs (11 atoms, 162 k-points): from 95 s (2 steps) to 5.5 min (4 steps) on 16 vCPUs (AMD EPYC), summing to 18 min.", "Together these used 5.0 vCPU-hours."]}}